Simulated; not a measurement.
{"formula": "La2Ni2Zn", "space_group": "Immm", "property": "relaxed structure and formation energy", "method": {"name": "r²SCAN", "program": "dft", "known_error": "On alloys and other crystals with few anions or none in our tests, it missed measured formation enthalpies by 0.05 eV per atom and volumes by 1.5% on average."}, "notes": ["A learned potential took the relaxation's first steps, and DFT finished it. No distortion of lower symmetry was looked for, except any that an order of spins or orbitals brings, so the crystal may be unstable against one.", "The hull is built from a list of measured and predicted phases of these elements, in the same method. Most of those were relaxed by a learned potential and then loosely by DFT, which in a few left the potential's cell as it was.", "In our tests the cohesive energies of 22 transition metals missed by 0.4 eV per atom on average, and a compound carries its elements' errors in proportion.", "The states at the Fermi level are averaged over about 0.1 eV.", "The formation energy is relative to double hcp La, ferromagnetic fcc Ni and hcp Zn."], "structure": {"cell": {"a": 4.409, "b": 5.48, "c": 8.417}, "sites": [["La", "4i", 0, 0, 0.3033], ["Ni", "4g", 0, 0.2474, 0], ["Zn", "2b", 0, 0.5, 0.5]], "relaxed_in": "r²SCAN", "before_relaxation": {"source": "a calculated one from the Materials Project", "space_group": "Immm", "cell": {"a": 4.389, "b": 5.534, "c": 8.484}, "sites": [["La", "4i", 0, 0, 0.3009], ["Ni", "4g", 0, 0.2578, 0], ["Zn", "2b", 0, 0.5, 0.5]]}}, "values": {"formation_energy_eV_per_atom": -0.318, "energy_above_hull_meV_per_atom": 3, "cohesive_energy_eV_per_atom": 4.05, "band_gap_eV": 0.0, "states_at_fermi_level_per_eV_per_atom": 0.77, "unenhanced_sommerfeld_coefficient_mJ_per_K2_per_mol_of_atoms": 1.82, "density_g_per_cm3": 7.52, "volume_Å3_per_atom": 20.34, "magnetic_order": "none", "dimensions_of_bonding": 3, "is_polar": false, "nearest_neighbours_Å": {"Ni–Zn": 2.59, "La–Ni": 2.89}, "neighbours": {"La": "6 Ni (2 at 2.89 and 4 at 3.09 Å), 4 Zn (2 at 3.20 and 2 at 3.37 Å) and 5 La (1 at 3.31 and 4 at 3.63 Å)", "Ni": "2 Zn at 2.59 Å, 2 Ni at 2.71 and 2.77 Å and 6 La (2 at 2.89 and 4 at 3.09 Å)", "Zn": "4 Ni at 2.59 Å and 8 La (4 at 3.20 and 4 at 3.37 Å) [icosahedron]"}, "lowest_mixture_of_other_formulas": [{"formula": "La3Ni4Zn2", "space_group": "C2/m", "share_of_atoms": 0.548, "formation_energy_eV_per_atom": -0.342, "structure_is_from": "OQMD"}, {"formula": "LaNi", "space_group": "Cmcm", "share_of_atoms": 0.243, "formation_energy_eV_per_atom": -0.264, "structure_is_from": "the Materials Project"}, {"formula": "La11Ni4Zn9", "space_group": "Cmmm", "share_of_atoms": 0.209, "formation_energy_eV_per_atom": -0.332, "structure_is_from": "Alexandria"}], "energy_above_that_mixture_meV_per_atom": 3}, "notes_on_the_results": {"notes": ["Another structure of this formula, one built by analogy with a form of La₂Ni₂Cd, in space group Cmmm, lies 5 meV per atom above the crystal, which counts as a tie, and its volume is about 5% larger.", "The relaxed crystal is itself among the listed phases, one from the Materials Project, and the Materials Project or the COD lists a sample in its space group.", "No lower state came from starting with parallel or opposed spins."]}, "run_times": {"relaxation_and_ground_state": ["r²SCAN single point, 8 runs: from 8 s (5 atoms, 384 k-points, light settings) to 85 s (5 atoms, 384 k-points, spin-polarised, light settings) on 4 vCPUs, summing to 6.9 min.", "r²SCAN single point, 2 runs (10 atoms, 192 k-points, spin-polarised, light settings): 11 to 42 s each on 16 vCPUs.", "r²SCAN single point (10 atoms, 192 k-points, spin-polarised, light settings): 8 s on one H100 GPU.", "r²SCAN relaxation (5 atoms, 432 k-points, 6 steps): 87 s on 4 vCPUs (Intel Xeon).", "r²SCAN single point with band energies (5 atoms, 480 k-points, bands at 313 k-points): 35 s on 4 vCPUs (Intel Xeon).", "Together these used 50 vCPU-minutes and 8 s of an H100."]}}